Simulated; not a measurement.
{"formula": "VRhIrZn", "space_group": "F-43m", "property": "magnetic ground state among collinear orders", "method": {"name": "r²SCAN", "program": "dft", "known_error": "On metals of V to Ni other than oxides and halides in our tests, it told rightly whether a magnet has a net moment or is an antiferromagnet in 82 of 96, made strong magnets' net moments 14% too large on average, and gave moments to 13 of 22 that have no magnetic order. Its competing phases and elements may have used any of our builds. Put on one zero, their energies agreed within 0.13 meV per atom in nine of ten, but about one magnetic run in fifty ended in another state."}, "notes": ["The moments are spins alone, and a site's is that within a sphere whose radius is about 0.4 of its atom's shortest bond.", "The values with spin–orbit coupling rest on a further run, with no atom moved and the spins started along c. All the others leave it out.", "The polarisation is averaged over about 0.1 eV.", "Moments that are too large can reverse the polarisation's sign, as they do in iron.", "In our tests r²SCAN made most magnetic metals' net moments too large, a few by over half. A weak moment can be several times too large, and even a large one may not be real."], "caution": "Some of these results are doubtful; see the notes after them.", "structure": {"cell": {"a": 6.003}, "sites": [["V", "4a", 0, 0, 0], ["Rh", "4c", 0.25, 0.25, 0.25], ["Ir", "4d", 0.75, 0.75, 0.75], ["Zn", "4b", 0.5, 0.5, 0.5]], "relaxed_in": "r²SCAN", "starting_structure": "a calculated one from the Alexandria database"}, "values": {"magnetic_order": "ferromagnetic", "kind_of_order_is_decided_in_this_method": true, "net_moment_μB_per_formula_unit": 1.01, "magnetisation_T": 0.22, "site_moments_μB": {"V": 0.64, "Rh": 0.31, "Ir": 0.08}, "spin_polarisation_at_fermi_level_percent": 97, "with_spin_orbit": {"sizes_of_spin_moments_μB": {"V": 0.65, "Rh": 0.31}, "net_spin_moment_μB_per_formula_unit": 1.01}, "without_it_on_the_same_k_points": {"sizes_of_spin_moments_μB": {"V": 0.65, "Rh": 0.31}, "net_spin_moment_μB_per_formula_unit": 1.01}, "list_of_orders": [{"order": "parallel spins", "energy_meV_per_magnetic_atom": 0}, {"order": "spins opposed in half of the V–V pairs at 4.24 Å and 2/3 at 6.00 Å (1.0 μB on V and no moment on Rh)", "energy_meV_per_magnetic_atom": 32}, {"order": "spins opposed in half of the V–V pairs at 4.24 Å and all at 6.00 Å (0.8 μB on V and 0.1 μB on Rh)", "energy_meV_per_magnetic_atom": 46}, {"order": "spins opposed in 2/3 of the V–V pairs at 4.24 Å and none at 6.00 Å (0.9 μB on V and no moment on Rh)", "energy_meV_per_magnetic_atom": 49}]}, "ground_state": {"method": "r²SCAN", "program": "dft", "energy_above_hull_meV_per_atom": 78}, "notes_on_the_results": {"notes": ["By their coarse meshes of k-points, the list's energies can be several meV off.", "This is the lowest state found from ten collinear starts. The list's distances and energies, per V, are from rougher runs with fewer k-points, on the structure relaxed from parallel spins. With the two compared states relaxed and with the full k-points, the best other state of short period (spins opposed in half of the pairs at 4.24 Å and all at 6.00 Å) lies 45 meV per V higher. An order that turns over less often, as with two layers up and two down, or unevenly, as with one spin in four, lies closer to parallel spins, at +39 meV per V with the full k-points, but isn't counted as the best other state. The list leaves out the state without moments, which lies at +69."]}}